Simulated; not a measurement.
{"material": "amorphous As₁₇Ge₁₁Si₁₀Se₆₂", "nominal_atomic_percent": {"As": 17.0, "Ge": 11.0, "Se": 62.0, "Si": 10.0}, "how_its_cells_were_made": "A learned potential (a NEP) cooled 6 melts of about 100 atoms (starting temperature 1200 K) at 0.7 K/ps, under 0.3 GPa, and another, PET-MAD, annealed them. VASP, in r²SCAN+rVV10 without spin, then relaxed each glass's atoms and volume at 0 K. The melts were cooled under a load, which was chosen to bring six trial glasses near their measured densities. So fast a quench leaves more disorder than a real glass has, and the composition may really crystallise or unmix.", "cell": "Number 1 of 6. One cell's values scatter about the glass's.", "atoms_in_the_cell": {"As": 16, "Ge": 11, "Se": 61, "Si": 10}, "structure": {"method": "A learned potential's quench, last relaxed in r²SCAN+rVV10 by our DFT code.", "cubic_cell_side_angstrom": 14.395, "positions_angstrom": {"As": [[7.94, 4.02, 2.68], [0.85, 3.88, 3.81], [2.16, 2.8, 12.52], [13.13, 7.79, 14.23], [5.23, 9.9, 13.33], [9.53, 9.64, 4.71], [7.33, 9.48, 2.14], [1.79, 1.7, 4.58], [3.66, 10.84, 11.7], [12.39, 2.69, 5.81], [12.31, 2.73, 8.29], [2.0, 10.31, 3.81], [5.48, 9.27, 3.84], [10.4, 3.88, 2.58], [10.72, 10.99, 7.9], [12.48, 12.05, 4.76]], "Ge": [[4.01, 13.71, 9.2], [5.82, 0.31, 6.95], [13.96, 0.82, 5.27], [5.8, 1.28, 11.8], [4.08, 6.72, 5.73], [6.34, 3.67, 5.7], [1.71, 8.18, 7.17], [11.62, 14.07, 10.11], [6.84, 0.78, 3.66], [7.33, 12.35, 13.07], [1.48, 12.09, 6.88]], "Se": [[12.3, 6.07, 10.92], [7.45, 2.03, 7.01], [12.82, 10.18, 14.02], [14.0, 4.47, 5.75], [3.83, 10.08, 2.28], [3.81, 0.01, 11.47], [7.34, 5.76, 1.13], [6.95, 0.36, 1.33], [12.66, 14.13, 3.6], [8.21, 11.28, 3.51], [14.18, 13.75, 7.18], [3.02, 4.72, 11.37], [4.7, 4.79, 7.01], [11.55, 10.93, 2.8], [14.0, 7.98, 2.11], [8.11, 8.69, 6.45], [0.77, 7.22, 13.03], [4.06, 8.57, 7.26], [2.07, 0.75, 2.4], [1.6, 10.97, 13.0], [7.83, 0.1, 12.14], [5.97, 6.39, 11.89], [6.09, 13.4, 5.0], [13.45, 2.9, 2.49], [10.26, 4.04, 8.39], [8.88, 7.95, 3.1], [2.99, 8.73, 10.67], [6.26, 13.18, 8.7], [6.24, 2.95, 10.17], [2.9, 12.23, 5.01], [0.06, 3.0, 11.33], [5.22, 6.88, 3.7], [3.6, 0.95, 7.53], [0.7, 11.66, 2.3], [10.23, 12.14, 10.03], [13.86, 13.59, 10.76], [0.96, 6.68, 8.9], [1.76, 6.86, 5.19], [0.22, 10.02, 6.84], [10.38, 12.45, 5.95], [6.93, 10.47, 11.66], [9.17, 4.38, 12.49], [13.61, 9.63, 10.52], [2.56, 11.85, 9.0], [11.26, 1.3, 11.8], [1.54, 3.91, 0.19], [11.09, 5.7, 1.18], [14.35, 0.35, 14.1], [11.08, 0.7, 8.05], [8.63, 6.82, 9.48], [8.39, 10.42, 8.05], [5.37, 2.83, 13.58], [10.46, 13.58, 0.4], [9.2, 1.0, 3.95], [11.85, 7.6, 7.81], [5.47, 12.03, 0.11], [9.31, 11.63, 14.19], [5.23, 2.54, 3.95], [8.11, 5.01, 4.88], [9.14, 7.82, 13.13], [10.34, 2.33, 0.71]], "Si": [[13.45, 10.18, 1.82], [5.22, 4.24, 11.76], [9.21, 0.61, 1.66], [8.26, 6.28, 11.65], [9.25, 5.85, 14.27], [13.35, 7.58, 9.55], [0.65, 2.04, 1.11], [10.8, 6.09, 9.19], [13.53, 1.06, 12.06], [1.06, 9.11, 11.81]]}}, "density": {"method": "The volume that VASP's r²SCAN+rVV10 gave after the learned potential's quench.", "known_error": "It was about 4% under the measured density in 32 chalcogenide glasses and films.", "g_per_cm3": 3.95}, "thermal_conductivity": {"method": "Calculated by the harmonic theory of Allen and Feldman, in r²SCAN+rVV10 without spin, by our plane-wave PAW DFT code. That relaxed the cell's atoms again at its volume, to 0.003 eV/Å, and found its force constants by perturbation theory, at 300 eV and Γ. They were interpolated to 4×4×4 wavevectors, with the long-ranged forces of the Born charges. A mode's diffusivity sums its couplings to the others by the heat flux, and we gave that sum's delta function a Gaussian's standard deviation of 0.44 meV, which is four spacings of the lower half of the modes. The modes have Bose–Einstein statistics, and the structure is frozen at every temperature. Anharmonicity, the long free paths of sound waves, any electrons' heat and a film's interfaces are left out.", "known_error": "It usually reads low, and it failed its check on changes. For about 35 chalcogenide glasses and films at room temperature, it gave a median of about 0.75 of the measured value, and 0.6 to 1.15 for eight in ten. Most bulk selenides read about 0.7, as did Ge₂Sb₂Te₅, the best-measured film, while one laboratory's films and two Te-rich glasses mostly read high. It followed the changes among bulk Ge–Ga–Se glasses, but among like tellurides it did worse than assuming none. Other temperatures are unchecked, and many such glasses soften or crystallise below 600 K.", "at_300_k_w_per_m_k": 0.142, "along_x_y_and_z_at_300_k_w_per_m_k": [0.137, 0.137, 0.151], "by_temperature_w_per_m_k": {"100 K": 0.127, "150 K": 0.135, "200 K": 0.139, "250 K": 0.141, "300 K": 0.142, "400 K": 0.143, "500 K": 0.144, "600 K": 0.144}}, "dielectric_response": {"method": "Perturbation theory in r²SCAN+rVV10 by our DFT code, on one shifted k-point, with the ions' part from the harmonic modes at Γ. One soft mode can dominate that part in a cell.", "known_error": "These weren't checked against measurements, and defect levels in a quenched cell's gap can inflate them. In 99 chalcogenide cells the electronic constant was a median 6% above that of a method in VASP, and the static one 9%.", "electronic_dielectric_constant": 6.04, "static_dielectric_constant": 7.74, "mean_born_charges_e": {"As": 1.17, "Ge": 2.32, "Se": -1.11, "Si": 2.33}}, "run_times": ["r²SCAN+rVV10 relaxation, perturbation theory with a field and Allen–Feldman sums in our DFT code (98 atoms): 955 s on 16 vCPUs (AMD EPYC)."]}